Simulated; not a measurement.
{"formula": "Sn2SbAs", "space_group": "R3m", "property": "Mössbauer parameters", "of": {"nucleus": "121Sb"}, "method": {"name": "r²SCAN+rVV10", "program": "dft", "known_error": "In our tests its isomer shifts missed 16 measured ones by 0.5 mm/s on average, and its quadrupole couplings missed 83 measured ones of various elements, three of them Sb's, by 10% in the median."}, "notes": ["The parameters are for atoms at rest. Velocities are for the γ ray of 37.13 keV. The coupling is eQVzz, for the ground level's tabulated quadrupole moment Q of −543 mb (Stone, IAEA, INDC(NDS)-0833, 2021).", "The isomer shift is against InSb, from the density at the nucleus by a straight line that is fitted to the measured shifts of 16 sites. In our tests that line put InSb itself at +0.47 mm/s, and not at zero. How well it ranks similar crystals hasn't been tested.", "Spin–orbit coupling is left out, which can move the gradients at and beside Sn and Sb. In our tests it moved some heavy elements' by next to nothing, and Bi's in Bi₂Se₃ by over half."], "caution": "Some of these results are doubtful; see the notes after them.", "values": {"sites": {"Sb": {"isomer_shift_mm_per_s": -1.66, "quadrupole_coupling_mm_per_s": 0.56, "Vzz_1e21_V_per_m2": -1.29, "asymmetry": 0, "Vzz_axis": "along c"}}}, "structure": {"cell": {"a": 4.049, "c": 22.082}, "sites": [["Sn", "3a", 0, 0, 0], ["Sn", "3a", 0, 0, 0.1804], ["Sb", "3a", 0, 0, 0.4219], ["As", "3a", 0, 0, 0.5932]], "relaxed_in": "r²SCAN+rVV10", "starting_structure": "a calculated one from the Alexandria database"}, "ground_state": {"method": "r²SCAN+rVV10", "program": "dft", "energy_above_hull_meV_per_atom": 89, "magnetic_order": "none"}, "notes_on_the_results": {"notes": ["At Sb, a coarser mesh of k-points changes the quadrupole coupling by 0.03 mm/s.", "By Löwdin's projections, Sb's valence shell holds 1.69 s and 3.32 p electrons, of which the p orbital along the axis of Vzz holds 1.10 electrons, and the two across it 1.11 each on average. These counts move charge from anions to cations, so they compare only between sites with like neighbours, and to about 0.03 electron. In our tests an imbalance of under 0.2 electron followed the gradient poorly. In a few test crystals an s electron was worth about −19 mm/s of shift, and a p electron +1."]}, "run_times": {"this_property": ["r²SCAN+rVV10 single point with electric field gradients, 2 runs (4 atoms): 18 s (4,000 k-points) and 31 s (10,800 k-points) on 16 vCPUs (AMD EPYC).", "r²SCAN+rVV10 single point (4 atoms, 2,048 k-points): 36 s on 4 vCPUs (AMD EPYC).", "Together these used 15 vCPU-minutes."]}}